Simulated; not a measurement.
{"formula": "LiGaGeO4", "space_group": "R-3", "property": "refractive index and optical absorption", "method": {"name": "r²SCAN by independent particles, moved to HSE06's gap, without excitons, local fields, phonons or spin–orbit coupling", "program": "dft", "known_error": "In our tests on 54 crystals with direct gaps over 1.2 eV, it missed the refractive index measured below the gap by 3% on average, while Abbe numbers were about a quarter too high, and absorption near the edge was often only half the measured."}, "notes": ["The remaining notes are on the crystal's structure and ground state.", "A real form can lie above another if it is made at high pressure or temperature. DFT can also misrank two forms, as r²SCAN puts rutile above anatase, and hcp Co above bcc.", "The gap in r²SCAN is typically 20 to 30% too narrow, by our tests."], "structure": {"cell": {"a": 13.945, "c": 9.292}, "sites": [["Li", "18f", 0.0216, 0.2105, 0.2453], ["Ga", "18f", 0.0168, 0.2125, 0.9184], ["Ge", "18f", 0.0222, 0.2159, 0.5814], ["O", "18f", -0.0058, 0.6605, 0.7633], ["O", "18f", 0.0805, 0.2073, 0.743], ["O", "18f", 0.0966, 0.2203, 0.0744], ["O", "18f", 0.0948, 0.2071, 0.4297]], "relaxed_in": "r²SCAN", "starting_structure": "a measured one from the Crystallography Open Database"}, "values": {"refractive_index_at_long_wavelengths": 1.68, "electronic_permittivity": 2.82, "refractive_index_at_589_nm": 1.7, "refractive_index_at_589_nm_by_polarisation": {"across c": 1.69, "along c": 1.71}, "birefringence_at_long_wavelengths": 0.02, "birefringence_at_589_nm": 0.02, "abbe_number": 47, "onset_of_direct_absorption_at_1_per_μm_eV": 5.0, "onset_above_band_gap_eV": 0.25, "onset_of_direct_absorption_at_10_per_μm_eV": 5.96, "direct_absorption_at_589_nm_per_μm": 0, "efficiency_of_an_ideal_solar_cell_0.5_μm_thick_by_direct_absorption_percent": 0.0}, "ground_state": {"method": "r²SCAN", "program": "dft", "energy_above_hull_meV_per_atom": 32, "magnetic_order": "none"}, "notes_on_the_results": {"notes": ["Every transition is moved up by 1.20 eV, which makes the least direct gap 4.77 eV, as in HSE06. That is also its band gap, to within 0.02 eV.", "The transition across r²SCAN's least direct gap, at Γ, is weak: its Kane energy 2|p|²/m is 0.06 eV, as a mean over polarisations (0.00 across c and 0.19 along c). The first transition at that point whose mean Kane energy is 1 eV or more lies 0.21 eV higher.", "Some polarisation reaches 1 per μm at 4.99 eV, and at 5.15 eV all of them do, a spread of 0.16 eV. By axis, it is first reached at 4.99 eV across c and 5.15 eV along c.", "Up to 12 eV, the mean ε₂, smoothed by 0.1 eV, has a peak of 2.0 at 8.5 eV.", "The onsets share the error of HSE06's gap. In our tests on crystals other than halides to which it gave 4 to 6 eV, HSE06 missed 14 measured band gaps by 0.4 eV on average, nearly always too narrow, and 28 edges of absorption by as much, either way.", "The remaining notes are on the crystal's structure and ground state.", "The crystal lies 32 meV per atom above another structure of this formula, one built by analogy with a form of LiGaSiO₄, in space group R3."]}, "run_times": {"this_property": ["HSE06 single point with band energies (42 atoms, 3×3×3 k-mesh, bands at 4 k-points): 75 s on 16 vCPUs (AMD EPYC).", "r²SCAN single point with independent-particle optics (42 atoms, 28 k-points, 278 bands, k·p interpolation between the k-points): 1.7 min on 4 vCPUs (AMD EPYC).", "r²SCAN single point with independent-particle optics (42 atoms, 28 k-points, 1 k-point for the optics, 69 empty bands): 16 s on 16 vCPUs (AMD EPYC).", "Together these used 31 vCPU-minutes."]}}